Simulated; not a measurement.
{"formula": "MnGa3", "space_group": "P4_2/mnm", "property": "magnetic moments under pressure", "method": {"name": "r²SCAN, from cells of slightly less and more volume with the shape and atoms relaxed, at 0 K", "program": "dft", "known_error": "In our tests of r²SCAN on three strongly magnetic metals, the net moment's fall with pressure was within 12% of the measured one in two of them, but three times too small in YFe₂, and in 29 crystals whose d ln m/d ln V was 1 or more, another meta-GGA found no magnetic order in half, and typically differed by a factor of two in the rest."}, "notes": ["The remaining notes are on the crystal's structure and ground state.", "r²SCAN can give a metal moments that are too large, or that the real one lacks, and can choose the wrong order."], "caution": "The crystal's structure or ground state is in some doubt; see the notes after the results.", "structure": {"cell": {"a": 6.276, "c": 6.739}, "sites": [["Mn", "4f", 0.1427, 0.1427, 0], ["Ga", "4c", 0, 0.5, 0], ["Ga", "8j", 0.3368, 0.3368, 0.2579]], "relaxed_in": "r²SCAN", "starting_structure": "a calculated one, made by putting other elements into a structure from the Materials Project or the Crystallography Open Database and relaxing it with the learned potential PET-OMat"}, "values": {"log_moment_slope_with_log_volume": 2.67, "hydrostatic_bulk_modulus_GPa": 80.3}, "ground_state": {"method": "r²SCAN", "program": "dft", "energy_above_hull_meV_per_atom": 66, "magnetic_order": "antiferromagnetic"}, "notes_on_the_results": {"notes": ["With 2% less and more volume (steps of 0.02 in ln V), and the shape and atoms relaxed, in the same magnetic order, the pressure changes by +1.71 and −1.51 GPa, which is a bulk modulus of 80.3 GPa. Each 1% of volume changes a by 0.32% and c by 0.36%.", "The integral of the spin density's size, which is 0.66 μB per atom, changes by −5.27% when squeezed and by +5.39% when stretched, so d ln m/d ln V is 2.67.", "The remaining notes are on the crystal's structure and ground state.", "Learned potentials relaxed some other structures of this formula and put them higher, and DFT didn't calculate them, so one may still be lower."]}, "run_times": {"this_property": ["r²SCAN relaxation in a fixed cell, 5 runs (16 atoms, 320 k-points, spin-polarised): from 29 s (1 step) to 42 s (3 steps) on 16 vCPUs (AMD EPYC), summing to 2.9 min."]}}